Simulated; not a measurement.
{"material": "amorphous Ta₉₀Sc₁₀ oxide", "family": "amorphous high-κ oxides", "design": {"base": "Ta", "second": "Sc", "second_percent": 10, "third": null, "third_percent": 0, "fourth": null, "fourth_percent": 0, "nitrogen": 0}, "nominal_atomic_percent": {"O": 70.59, "Sc": 2.94, "Ta": 26.47}, "method": "One cell of this glass, which learned potentials quenched from the melt and DFT then relaxed. One cell's values scatter about the glass's. Springs kept the hot anions from pairing. So fast a quench leaves more disorder than a real glass has, and the composition may really crystallise or unmix. VASP then calculated the cells in r²SCAN+rVV10 at one k-point, without spin. A cell counts as relaxed if no force is over 0.15 eV/Å. A learned potential proposes how the ions follow a strain or a field, and directions in which it slides are pinned. That can leave one cell's modulus a fifth too high. The moduli are Voigt's averages, an upper bound. Neighbours are counted within 1.32 times the cation's usual distance to its three nearest anions, and their means are over the cations. The mean bond length averages each kind of bond's median. The formation energy is from the elements' crystals and molecules, whose runs had their own cutoff and k-meshes, with no correction. The electrons' responses are plain r²SCAN's. The spectrum is of independent electrons on a finer mesh, with the empty bands raised by HSE06's shift. Tauc's line is fitted where α is 30,000 to 200,000 per cm, and no gap is given where it ends well below the cells' lowest transitions. The index is at 633 nm, from ε∞ in a finite field, with that spectrum's dispersion.", "check_against_measurements": {"summary": "Against measurements on dense films and bulk glasses of oxides and oxynitrides, this method's mean error, and its root-mean-square error in a change, were: density 1% low and 5% (45 cases); Young's modulus 18% low and 21% (29 cases); index 1% high and 3% (34 cases); dielectric constant κ 3% low and 37% (76 cases); Tauc gap 13% low and 23% (31 cases, and 1 with no value). Over amorphous materials of all sorts, they were 1% high and 2% for 50 bond lengths, and 1% high and 13% for 53 coordination numbers. No formation energy or thermal conductivity was compared.", "properties": {"density": {"bar": "met", "least_change_taken_as_resolved": "12%"}, "Young's modulus": {"bar": "missed, with an error in a change of 21% (23% among films), against a bar of 11% and 64% for predicting no change", "least_change_taken_as_resolved": "26%"}, "refractive index": {"bar": "missed, with an error in a change of 4.1% among films, against a bar of 3.5% and 19% for predicting no change", "least_change_taken_as_resolved": "7%"}, "dielectric constant κ": {"bar": "missed, with an error in a change of 37% (45% among films), against a bar of 15% and 90% for predicting no change", "least_change_taken_as_resolved": "57%"}, "Tauc gap": {"bar": "missed, with an error in a change of 23%, against a bar of 9% and 39% for predicting no change", "least_change_taken_as_resolved": "26%"}, "mean bond length": {"bar": "missed, with an error in a change of 2.7% among films, against a bar of 2% and 22% for predicting no change", "least_change_taken_as_resolved": "4%"}, "mean coordination number": {"bar": "missed, with an error in a change of 13% (15% among films), against a bar of 10% and 69% for predicting no change", "least_change_taken_as_resolved": "17%"}}}, "atoms_in_the_cell": {"O": 72, "Sc": 3, "Ta": 27}, "density_g_per_cm3": 7.086, "youngs_modulus_gpa": 94.262, "mean_coordination": 5.667, "mean_bond_length_angstrom": 1.981, "formation_energy_ev_per_atom": -3.08, "bulk_modulus_gpa": 70.963, "shear_modulus_gpa": 36.861, "failures": [], "structure_from_the_learned_potential": {"cubic_cell_side_angstrom": 11.514, "positions_angstrom": {"O": [[3.386, 6.366, 7.701], [10.715, 4.736, 4.391], [0.924, 8.58, 7.806], [9.084, 2.494, 2.839], [2.637, 3.299, 3.228], [1.262, 1.676, 11.397], [1.48, 10.79, 6.635], [11.082, 1.203, 7.55], [6.572, 11.043, 10.787], [10.001, 11.46, 2.731], [4.805, 5.868, 10.945], [5.954, 11.359, 5.512], [6.754, 3.613, 6.75], [1.465, 4.358, 8.582], [2.004, 8.104, 5.291], [5.832, 1.487, 7.357], [10.847, 7.649, 5.65], [0.69, 5.594, 10.653], [7.04, 2.213, 1.515], [1.026, 6.731, 2.751], [7.36, 3.504, 4.457], [0.445, 1.086, 4.846], [8.751, 5.814, 5.983], [5.278, 7.575, 1.396], [1.811, 1.429, 8.545], [5.611, 2.202, 10.075], [8.02, 7.256, 9.071], [1.095, 10.602, 1.634], [10.276, 10.189, 6.584], [7.144, 10.89, 2.037], [8.812, 4.8, 1.966], [8.454, 1.192, 6.456], [6.774, 5.887, 3.803], [2.834, 8.971, 2.624], [2.261, 0.903, 2.62], [2.737, 8.115, 9.776], [0.946, 10.674, 9.938], [3.211, 3.691, 0.671], [9.681, 5.418, 10.08], [7.437, 0.8, 3.952], [8.799, 9.176, 11.062], [4.386, 7.737, 4.525], [0.075, 2.077, 2.399], [5.459, 8.063, 9.912], [3.978, 3.608, 8.08], [0.69, 4.329, 1.453], [2.815, 6.65, 0.657], [5.81, 4.577, 1.747], [1.19, 5.662, 6.094], [6.572, 8.855, 3.722], [10.942, 2.762, 9.811], [7.548, 6.545, 11.457], [8.065, 10.779, 8.52], [10.111, 0.115, 9.512], [10.712, 8.049, 9.669], [5.15, 2.259, 4.606], [0.435, 10.067, 4.257], [10.606, 4.906, 7.591], [3.8, 9.67, 0.274], [3.806, 0.64, 0.539], [6.033, 6.48, 6.494], [4.479, 10.909, 3.032], [8.917, 0.593, 0.249], [10.343, 6.84, 0.756], [0.935, 8.248, 0.073], [3.847, 4.483, 5.577], [4.193, 11.441, 9.109], [1.828, 3.048, 6.143], [3.844, 6.056, 2.92], [3.209, 1.052, 5.877], [4.475, 9.471, 7.036], [6.492, 4.733, 9.119]], "Sc": [[4.458, 11.342, 7.038], [4.333, 7.683, 6.575], [10.532, 3.887, 2.641]], "Ta": [[5.636, 7.268, 3.184], [3.367, 2.83, 4.863], [0.478, 9.192, 6.017], [4.165, 5.196, 1.096], [7.426, 3.773, 2.518], [4.991, 0.508, 10.597], [6.781, 1.771, 5.582], [8.407, 0.858, 2.067], [9.518, 0.052, 7.52], [0.482, 1.091, 9.75], [5.668, 3.175, 8.408], [0.939, 8.832, 9.69], [1.698, 2.666, 1.55], [0.308, 0.104, 3.148], [7.084, 5.241, 5.67], [2.982, 10.78, 1.719], [8.452, 10.831, 10.418], [4.005, 7.922, 11.121], [9.305, 7.193, 10.654], [2.554, 4.839, 7.144], [6.568, 6.481, 9.911], [10.799, 5.777, 5.897], [11.222, 4.539, 9.354], [0.696, 6.538, 0.78], [1.287, 1.154, 6.532], [6.188, 10.721, 3.674], [2.522, 7.482, 3.59]]}}, "structure_relaxed_by_dft": {"cubic_cell_side_angstrom": 11.309, "positions_angstrom": {"O": [[3.521, 6.181, 7.262], [10.377, 4.591, 4.081], [1.1, 8.275, 7.7], [8.832, 2.223, 2.788], [3.032, 3.632, 2.699], [1.179, 1.662, 11.1], [1.651, 10.573, 6.521], [10.91, 1.114, 7.47], [6.449, 11.038, 10.513], [9.685, 10.944, 2.812], [4.58, 6.042, 11.086], [5.795, 10.982, 5.638], [6.581, 3.511, 6.675], [1.49, 4.372, 8.207], [2.255, 7.951, 5.118], [5.676, 1.385, 7.332], [10.749, 7.512, 5.437], [0.733, 5.69, 10.394], [6.671, 1.878, 1.585], [0.884, 6.803, 2.843], [7.273, 3.255, 4.403], [0.121, 0.961, 4.873], [8.54, 5.689, 5.799], [5.398, 7.673, 1.684], [1.808, 1.496, 8.291], [5.388, 2.258, 10.018], [7.667, 7.235, 8.984], [1.217, 10.795, 1.679], [10.273, 9.905, 6.466], [6.739, 10.455, 2.098], [8.573, 4.336, 1.524], [8.33, 1.132, 6.407], [6.881, 5.465, 3.455], [2.944, 8.88, 2.053], [2.411, 1.283, 2.991], [2.763, 8.153, 10.083], [0.91, 10.481, 9.67], [2.961, 3.766, 0.204], [9.487, 5.367, 9.701], [7.311, 0.433, 4.061], [8.499, 8.925, 11.051], [4.633, 8.498, 4.218], [0.137, 1.929, 2.255], [5.407, 8.226, 10.227], [3.766, 3.374, 7.807], [0.685, 4.254, 1.406], [2.714, 6.599, 1.145], [5.575, 4.273, 1.587], [1.219, 5.49, 5.686], [7.078, 8.513, 3.873], [10.771, 2.818, 9.568], [7.362, 6.28, 0.005], [7.981, 10.305, 8.338], [9.835, 0.162, 9.36], [10.444, 8.019, 9.509], [5.13, 2.015, 4.356], [0.671, 9.791, 4.128], [10.468, 4.853, 7.293], [4.125, 10.124, 0.353], [3.54, 1.182, 0.759], [5.77, 6.461, 5.492], [4.338, 10.852, 3.274], [8.787, 0.414, 0.372], [10.006, 6.566, 0.788], [0.735, 8.165, 0.232], [3.913, 4.173, 5.258], [3.924, 0.046, 9.117], [1.759, 2.922, 5.632], [3.944, 6.152, 3.267], [3.208, 1.009, 5.726], [4.397, 9.185, 7.235], [5.974, 4.871, 8.891]], "Sc": [[4.229, 11.05, 7.086], [4.15, 7.711, 6.164], [10.27, 3.619, 2.39]], "Ta": [[5.855, 7.148, 3.406], [3.353, 2.555, 4.422], [0.635, 8.954, 5.932], [3.868, 4.932, 1.299], [7.211, 3.537, 2.405], [4.754, 0.539, 10.609], [6.621, 1.563, 5.587], [8.054, 0.579, 2.122], [9.358, 11.219, 7.391], [0.415, 1.091, 9.462], [5.446, 3.126, 8.325], [0.95, 8.631, 9.6], [1.795, 2.581, 1.384], [0.114, 0.065, 3.186], [6.945, 4.975, 5.411], [3.094, 10.913, 1.875], [8.248, 10.547, 10.269], [4.011, 8.048, 0.182], [9.019, 7.047, 10.418], [2.618, 4.693, 6.715], [6.201, 6.488, 9.917], [10.615, 5.636, 5.581], [11.123, 4.567, 9.082], [0.548, 6.423, 0.861], [1.304, 1.15, 6.377], [6.021, 10.168, 3.862], [2.556, 7.484, 3.273]]}}, "run_times": ["melt and quench on the learned potential PET-MAD-S 1.6, 4 runs (102 atoms): 4,509 to 6,427 s each on 4 vCPUs (Intel Xeon).", "r²SCAN+rVV10 relaxation in VASP, 6 runs (102 atoms): 672 to 2,174 s each on 16 vCPUs (AMD EPYC, Intel Xeon).", "r²SCAN response to a field in VASP, 4 runs (102 atoms): 1,351 to 3,453 s each on 16 vCPUs (AMD EPYC, Intel Xeon).", "r²SCAN response to a field in VASP (again, by damped steps, as the Born charges had missed their sum rule) (102 atoms): 5,191 s on 16 vCPUs (AMD EPYC).", "r²SCAN+rVV10 force constants in VASP, 4 runs (102 atoms): 556 to 804 s each on 16 vCPUs (AMD EPYC, Intel Xeon).", "r²SCAN+rVV10 elastic constants in VASP, 6 runs (102 atoms): 826 to 1,548 s each on 16 vCPUs (AMD EPYC, Intel Xeon).", "HSE06 levels in VASP, 4 runs (102 atoms): 285 to 415 s each on 16 vCPUs (AMD EPYC, Intel Xeon).", "r²SCAN optical spectrum in VASP, 4 runs (102 atoms): 686 to 1,069 s each on 16 vCPUs (AMD EPYC, Intel Xeon).", "melt and quench on the learned potential PET-MAD-S 1.6 (with VASP's single points, to correct its pressure), 2 runs (102 atoms): 4,855 to 9,723 s each on 4 vCPUs (AMD EPYC, Intel Xeon)."]}